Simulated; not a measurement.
{"formula": "Sc5Co4Al", "space_group": "P4/mmm", "property": "relaxed structure and formation energy", "method": {"name": "r²SCAN", "program": "dft", "known_error": "On magnetic metals in our tests, it missed measured formation enthalpies by 0.08 eV per atom and volumes by 2% on average. Its competing phases and elements may have used any of our builds. Put on one zero, their energies agreed within 0.13 meV per atom in nine of ten, but about one magnetic run in fifty ended in another state."}, "notes": ["A learned potential took the relaxation's first steps, and DFT finished it. No distortion of lower symmetry was looked for, except any that an order of spins or orbitals brings, so the crystal may be unstable against one.", "The hull is built from a list of measured and predicted phases of these elements, in the same method. Most of those were relaxed by a learned potential and then loosely by DFT, which in a few left the potential's cell as it was.", "In our tests the cohesive energies of 22 transition metals missed by 0.4 eV per atom on average, and a compound carries its elements' errors in proportion.", "The states at the Fermi level are averaged over about 0.1 eV.", "A label such as Sc1 counts that element's sites, in the structure's order.", "The formation energy is relative to hcp Sc (ferromagnetic in r²SCAN, unlike the real metal; the moments lower that metal by about 40 meV per Sc atom), ferromagnetic fcc Co (lower in r²SCAN than its usual form) and fcc Al.", "Our list of phases has no other structure of this formula, so none was compared.", "r²SCAN puts the magnetic metals Cr, Fe and Co too low in energy beside many of their compounds, so one that has been made can seem unstable, most of all where that element is among its competing phases. In our tests, the formation energies of CoSb, Co₂P, Zr₂Co, HfCo₂, FeGe, FeSi and Cr₃Si lay about 0.1 to 0.2 eV per atom above measured ones, but those of Pt's alloys with Cr or Fe (CrPt₃, FePt, FePt₃ and Fe₃Pt) lay about as far below.", "r²SCAN can give a metal moments that are too large, or that the real one lacks, and can choose the wrong order."], "caution": "Some of these results are doubtful; see the notes after them.", "values": {"formation_energy_eV_per_atom": -0.35, "energy_above_hull_meV_per_atom": 4, "cohesive_energy_eV_per_atom": 4.61, "band_gap_eV": 0.0, "states_at_fermi_level_per_eV_per_atom": 0.43, "unenhanced_sommerfeld_coefficient_mJ_per_K2_per_mol_of_atoms": 1.0, "density_g_per_cm3": 4.94, "volume_Å3_per_atom": 16.38, "magnetic_order": "antiferromagnetic", "kind_of_order_is_decided_in_this_method": false, "net_moment_μB_per_formula_unit": 0.0, "dimensions_of_bonding": 3, "is_polar": false, "nearest_neighbours_Å": {"Sc–Co": 2.67, "Sc–Al": 2.95}, "neighbours": {"Sc1": "8 Co at 2.74 Å and 6 Sc (2 at 3.11 and 4 at 3.18 Å)", "Sc2": "8 Co (4 at 2.72 and 4 at 2.79 Å) and 6 Sc (1 at 3.08, 1 at 3.11 and 4 at 3.18 Å)", "Sc3": "4 Co at 2.67 Å, 4 Al at 2.95 Å and 5 Sc (1 at 3.08 and 4 at 3.18 Å)", "Co1": "8 Sc (4 at 2.72 and 4 at 2.74 Å) and 6 Co (1 at 3.14 and 5 at 3.18 Å)", "Co2": "8 Sc (4 at 2.67 and 4 at 2.79 Å), 5 Co at 3.18 Å and 1 Al at 3.34 Å", "Al": "8 Sc at 2.95 Å, 4 Al at 3.18 Å and 2 Co at 3.34 Å"}, "lowest_mixture_of_other_formulas": [{"formula": "Sc3Co2Al", "space_group": "P4/mmm", "share_of_atoms": 0.6, "formation_energy_eV_per_atom": -0.393, "structure_is_from": "Alexandria"}, {"formula": "ScCo", "space_group": "Pm-3m", "share_of_atoms": 0.4, "formation_energy_eV_per_atom": -0.295, "structure_is_from": "the Materials Project"}], "energy_above_that_mixture_meV_per_atom": 4}, "structure": {"cell": {"a": 3.18, "c": 16.199}, "sites": [["Sc", "1a", 0, 0, 0], ["Sc", "2g", 0, 0, 0.1919], ["Sc", "2g", 0, 0, 0.382], ["Co", "2h", 0.5, 0.5, 0.0971], ["Co", "2h", 0.5, 0.5, 0.2935], ["Al", "1d", 0.5, 0.5, 0.5]], "relaxed_in": "r²SCAN", "before_relaxation": {"source": "a calculated one from the Alexandria database", "space_group": "P4/mmm", "cell": {"a": 3.161, "c": 16.094}, "sites": [["Sc", "1a", 0, 0, 0], ["Sc", "2g", 0, 0, 0.1914], ["Sc", "2g", 0, 0, 0.3819], ["Co", "2h", 0.5, 0.5, 0.0961], ["Co", "2h", 0.5, 0.5, 0.2907], ["Al", "1d", 0.5, 0.5, 0.5]]}}, "notes_on_the_results": {"notes": ["The relaxed crystal is itself among the listed phases, one from Alexandria.", "The magnetic order is undecided, since the lowest states are too close to rank with confidence."]}, "run_times": {"relaxation_and_ground_state": ["The learned potential PET-OMat, first guess at the structure, which DFT may not use (10 atoms): 8 s on 4 vCPUs (AMD EPYC).", "r²SCAN single point, 2 runs (10 atoms, spin-polarised): 21 s (50 k-points) and 58 s (288 k-points, light settings) on 4 vCPUs (AMD EPYC).", "r²SCAN single point, 3 runs (20 atoms, 144 k-points, spin-polarised, light settings): 23 to 26 s each on 16 vCPUs (AMD EPYC), summing to 73 s.", "r²SCAN relaxation, 9 runs (spin-polarised): from 17 s (10 atoms, 288 k-points, 5 steps) to 83 s (40 atoms, 72 k-points, 5 steps) on 16 vCPUs (AMD EPYC), summing to 5.6 min.", "r²SCAN single point, 11 runs (10 atoms): from 11 s (288 k-points, light settings) to 50 s (512 k-points, spin-polarised) on 4 vCPUs (AMD EPYC), summing to 5.2 min.", "r²SCAN single point, 20 runs (spin-polarised): from 10 s (20 atoms, 144 k-points, light settings) to 32 s (20 atoms, 256 k-points) on 16 vCPUs (AMD EPYC), summing to 6.5 min.", "r²SCAN single point with band energies (20 atoms, 256 k-points, bands at 113 k-points, spin-polarised): 51 s on 16 vCPUs (AMD EPYC).", "Together these used 4.2 vCPU-hours."]}}